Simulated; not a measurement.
{"formula": "In2AsP", "space_group": "I-42d", "property": "core-level shift in X-ray photoemission", "of": {"line": "P 2p", "reference": "CoP, in space group 62"}, "method": {"name": "r²SCAN without spin–orbit coupling, with a core electron taken out of one atom in a supercell of 64 atoms, and the valence electrons relaxed (ΔSCF). Our own script subtracts the reference crystal's result", "program": "VASP 6.6.1, with our DFT code and pydefect 0.10.1 for a charged supercell's images", "known_error": "In our tests on 31 lines of mostly covalent crystals with a gap and no oxygen or halogen, it missed the measured shifts by 0.3 eV on average, usually too high, and by about 0.9 in diamond, AlN and ZnS, while in ionic oxides most shifts were about 1 eV too high."}, "notes": ["The hole leaves the supercell charged. The screening part includes a correction of +0.16 eV for its periodic images, with the electrons' permittivity of 11.0 that our DFT code gives in r²SCAN.", "Counted from the valence band's top, as the known error's measurements of such crystals are too, a shift tells as much of that top as of the atom's charge. Counted from the Fermi level, as most spectra are, the line would lie higher by up to that top's real distance from the conduction band. The top is r²SCAN's, whose error differs between kinds of state, so a small shift between two crystals with unlike tops may be the functional's.", "A positive shift is a higher binding energy than the reference's. The initial-state part is from the level's depth in the ground state, and the screening part is positive where the hole is screened less well than in the reference. Satellites, vibrations and surfaces are left out.", "The level's depth is from the crystal's own cell, and the screening part from two runs of the supercell with the same settings, with the hole and without. There the hole's atom is a species of its own, and the others may have softer PAW files.", "The reference was calculated at its measured structure."], "caution": "The crystal's structure or ground state is in some doubt; see the notes after the results.", "structure": {"cell": {"a": 5.984, "c": 11.958}, "sites": [["In", "8d", 0.2606, 0.25, 0.125], ["As", "4a", 0, 0, 0], ["P", "4b", 0, 0, 0.5]], "relaxed_in": "r²SCAN+rVV10", "starting_structure": "a calculated one from the Alexandria database"}, "values": {"binding_energy_from_the_valence_band_top_eV": 127.73, "binding_energy_shift_eV": -1.77, "initial_state_part_eV": -2.02, "screening_part_eV": 0.25, "counted_from": "the valence band's top", "reference_counted_from": "the Fermi level"}, "ground_state": {"method": "r²SCAN+rVV10", "program": "our DFT code", "energy_above_hull_meV_per_atom": 2, "magnetic_order": "none"}, "notes_on_the_results": {"notes": ["The remaining notes are on the crystal's structure and ground state.", "At its size, the gap in r²SCAN+rVV10 is typically 20 to 40% too narrow, by our tests, and can be under half the real one."]}, "run_times": {"this_property": ["Our DFT code, r²SCAN DFPT permittivity and Born charges with their ground state (8 atoms, 147 k-points, further k-points of its own for the field's response): 56 s on 16 vCPUs (AMD EPYC).", "pydefect, image-charge correction: 2 s on 4 vCPUs (AMD EPYC).", "Its runs, timed or not, include those on its reference."]}}